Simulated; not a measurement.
{"formula": "Ca2NbWN5", "space_group": "Cmc2_1", "property": "lattice thermal conductivity", "of": {"temperature_K": 300}, "method": {"name": "the phonons' Boltzmann equation with three-phonon, four-phonon and isotope scattering, and wave-like tunnelling between branches, on forces from r²SCAN", "program": "The DFT code, phono3py 4.13 and FourPhonon 1.3, with our own scripts for the force constants", "known_error": "In our test of r²SCAN near 300 K on 44 crystals that are bonded in three dimensions, it lay typically 13% above single crystals' measured values and 50% above polycrystals', and one in ten was off by a factor of 2."}, "notes": ["The crystal is taken as perfectly ordered, and any mixing of its elements on one kind of site, as in a solid solution, would usually lower the conductivity, and greatly if their masses differ widely.", "The conductivity is a mean over directions, for the perfect lattice as it is at 0 K, whether or not that survives to this temperature.", "The force constants were fitted to the forces in 78 randomly displaced supercells, with Born charges found by perturbation theory with r²SCAN.", "The strongest bonds set the cubic forces' share, which says little of a loosely held atom.", "The carriers' medians are weighted by the heat that each mode carries, and that of the free path needn't be the product of the other two. These medians follow whichever modes still carry the heat, so more scattering can raise them.", "The carriers' speed along a direction is only its part that way, and the figures that name no direction are of the mean.", "Branches are counted from the lowest at each wavevector.", "The phonons' mesh has 390 wavevectors, and a listed mode's share of the heat is that of all its equivalent wavevectors together. The modes nearest Γ also stand for the longer waves that the mesh misses, so their shares, and those of the lowest frequencies, depend on the mesh.", "Tunnelling between branches is in the conductivity, and is left out of the shares of the heat and of the medians.", "Wavevectors q are in the reciprocal axes of the conventional cell.", "The values leave out spin–orbit coupling.", "The remaining notes are on the crystal's structure and ground state.", "The gap in r²SCAN is typically 20 to 30% too narrow, by our tests."], "structure": {"cell": {"a": 3.298, "b": 13.641, "c": 10.892}, "sites": [["Ca", "4a", 0, 0.0937, 0], ["Ca", "4a", 0, 0.1448, 0.3408], ["Nb", "4a", 0, 0.2271, 0.6178], ["W", "4a", 0, 0.4465, 0.2276], ["N", "4a", 0, 0.0441, 0.6389], ["N", "4a", 0, 0.2778, 0.0076], ["N", "4a", 0, 0.3137, 0.261], ["N", "4a", 0, 0.3587, 0.6596], ["N", "4a", 0, 0.4961, 0.8764]], "relaxed_in": "r²SCAN", "starting_structure": "a calculated one from the Alexandria database"}, "values": {"conductivity_W_per_m_K": 4.7, "conductivity_by_axis_W_per_m_K": {"a": 8.8, "b": 2.1, "c": 3.1}, "isotopically_pure_conductivity_W_per_m_K": 4.7, "conductivity_in_100_nm_grains_W_per_m_K": 3.7, "conductivity_by_axis_within_one_100_nm_grain_W_per_m_K": {"a": 7.2, "b": 1.7, "c": 2.1}, "frequency_below_which_heat_is_carried_in_100_nm_grains_cm-1": {"50%": 88, "90%": 231}, "percent_of_heat_by_the_lowest_three_branches_in_100_nm_grains": 44, "lattice_thermal_diffusivity_mm2_per_s": 2.0, "isochoric_heat_capacity_MJ_per_m3_K": 2.29, "heat_carriers": {"median_free_path_nm": 17, "median_speed_km_per_s": 2.6, "median_lifetime_ps": 6.6, "percent_of_heat_capacity_that_carries_half_the_heat": 2.0}, "heat_carriers_along_the_best_direction": {"median_speed_km_per_s": 2.3, "median_lifetime_ps": 4.7, "percent_of_heat_capacity_that_carries_half_the_heat": 2.4}, "heat_carriers_along_the_worst_direction": {"median_speed_km_per_s": 1.8, "median_lifetime_ps": 7.6, "percent_of_heat_capacity_that_carries_half_the_heat": 0.38}, "frequency_below_which_heat_is_carried_cm-1": {"50%": 72, "90%": 202}, "percent_of_heat_by_frequency_cm-1": {"0 to 50": 33, "50 to 100": 33, "100 to 150": 17, "150 to 200": 7, "200 to 250": 4, "250 to 300": 1, "300 to 350": 1, "over 350": 4}, "percent_of_heat_by_branch": {"1": 18, "2": 20, "3": 15, "4": 8, "5": 6, "6": 4, "7 to 54": 28}, "modes_that_carry_the_most_heat": [{"branch": 3, "at": "q = (0, 0, 1/5)", "equivalent_wavevectors": 2, "frequency_cm-1": 26, "speed_km_per_s": 4.3, "lifetime_ps": 46, "percent_of_heat": 2.5}, {"branch": 2, "at": "q = (0, 0, 1/5)", "equivalent_wavevectors": 2, "frequency_cm-1": 19, "speed_km_per_s": 3.1, "lifetime_ps": 81, "percent_of_heat": 2.3}, {"branch": 2, "at": "q = (1/13, 0, 1/5)", "equivalent_wavevectors": 4, "frequency_cm-1": 35, "speed_km_per_s": 3.6, "lifetime_ps": 24, "percent_of_heat": 2.0}, {"branch": 2, "at": "q = (1/13, 0, 0)", "equivalent_wavevectors": 2, "frequency_cm-1": 29, "speed_km_per_s": 4.0, "lifetime_ps": 31, "percent_of_heat": 2.0}, {"branch": 1, "at": "q = (1/13, 0, 1/5)", "equivalent_wavevectors": 4, "frequency_cm-1": 28, "speed_km_per_s": 3.1, "lifetime_ps": 32, "percent_of_heat": 2.0}, {"branch": 3, "at": "q = (1/13, 0, 1/5)", "equivalent_wavevectors": 4, "frequency_cm-1": 54, "speed_km_per_s": 4.9, "lifetime_ps": 12, "percent_of_heat": 1.9}, {"branch": 3, "at": "q = (1/13, 0, 0)", "equivalent_wavevectors": 2, "frequency_cm-1": 48, "speed_km_per_s": 5.4, "lifetime_ps": 15, "percent_of_heat": 1.9}, {"branch": 1, "at": "q = (1/13, 0, 0)", "equivalent_wavevectors": 2, "frequency_cm-1": 23, "speed_km_per_s": 3.0, "lifetime_ps": 47, "percent_of_heat": 1.8}], "heat_capacity_weighted_anharmonic_linewidth_percent_of_frequency": 2.3, "cubic_forces_at_classical_thermal_displacements_percent_of_harmonic": 15, "four_phonon_percent_of_heat_carrying_phonons_scattering": 4, "tunnelling_percent_of_conductivity": 8}, "ground_state": {"method": "r²SCAN", "program": "dft", "energy_above_hull_meV_per_atom": 41, "magnetic_order": "none"}, "notes_on_the_results": {"notes": ["The conductivity would be 4% higher without four-phonon scattering, and 4% lower in the relaxation-time approximation.", "Our own correction for the longest sound waves, which phono3py's mesh samples poorly, gives 10% of the conductivity.", "The grains' walls are taken to scatter every phonon. The conductivity in grains includes 0.36 W/(m K) of tunnelling, which was calculated again with the walls' scattering added to the modes' widths. The values by axis within one grain include tunnelling.", "Tunnelling isn't calculated again for the mean values without four-phonon scattering and with one isotope of each element, but is held at 0.36 W/(m K).", "By the fitted force constants, the lowest optical mode at Γ is 61 cm⁻¹, moving the atoms mostly along a, with 39% of its kinetic energy on W, 35% on Nb, 14% on Ca and 13% on N; and the lowest mode of the waves that double the cell, at q = (0, 0, 1/2), is 40 cm⁻¹, moving the atoms mostly along a, with 42% of its kinetic energy on W, 26% on Nb, 18% on Ca and 15% on N. Under 40 cm⁻¹ the fit can be off by tens of cm⁻¹, and can hide a weak instability. A mode can be low because its atoms are heavy, so these shares needn't show which atom is held most loosely.", "A separate calculation of its harmonic spectrum, by frozen waves, found no imaginary mode at its own wavevectors."]}, "run_times": {"this_property": ["Drawing of randomly displaced supercells: 2 s on 4 vCPUs (AMD EPYC).", "r²SCAN single point, 18 runs: from 17 s (54 atoms, 4 k-points) to 26 s (90 atoms, 2 k-points) on 4 vCPUs (AMD EPYC), summing to 6.5 min.", "r²SCAN single point, 64 runs: from 6 s (54 atoms, 2×2×2 k-mesh) to 23 s (90 atoms, 2×2×2 k-mesh) on 16 vCPUs (AMD EPYC), summing to 14 min.", "r²SCAN DFPT permittivity and Born charges with their ground state (18 atoms, 80 k-points, further k-points of its own for the field's response): 23 s on 16 vCPUs (AMD EPYC).", "phono3py and FourPhonon, phonon Boltzmann transport with three-phonon scattering and randomly sampled four-phonon processes, after a fit of force constants to given forces (18 atoms, 390 three-phonon q-points): 4.0 min on 16 vCPUs (Intel Xeon).", "Together these used 5.2 vCPU-hours."]}}